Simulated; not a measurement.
{"formula": "Fr3Co2F7", "space_group": "I4/mmm", "property": "refractive index and optical absorption", "method": {"name": "r²SCAN+U by independent particles, moved to HSE06's gap, without excitons, local fields, phonons or spin–orbit coupling", "program": "dft", "known_error": "We have no test on magnets, and in our tests on 54 other crystals with direct gaps over 1.2 eV, it missed the refractive index measured below the gap by 3% on average."}, "notes": ["In a magnet one shift for all transitions is crude, and those within an ion's own shell, which colour many such crystals, are missing.", "The onsets share the error of HSE06's gap. In our tests on 44 magnetic insulators of 3d metals, HSE06 missed the measured gap, mostly an edge of absorption, by 0.7 eV on average, and was usually too wide.", "The remaining notes are on the crystal's structure and ground state.", "Nearly all the compounds of Fr from which the hull is built are copies of like elements' compounds, so a missing competing phase is likelier than usual.", "In our tests on five chlorides and bromides, the gap in r²SCAN with a U was up to 1.5 eV too narrow. We have tested no fluoride, whose gap may be several eV too narrow.", "r²SCAN+U can choose the wrong magnetic order, or give one to a crystal that really has none."], "structure": {"cell": {"a": 4.297, "c": 23.667}, "sites": [["Fr", "2a", 0, 0, 0], ["Fr", "4e", 0, 0, 0.1854], ["Co", "4e", 0, 0, 0.4107], ["F", "2b", 0, 0, 0.5], ["F", "4e", 0, 0, 0.3266], ["F", "8g", 0, 0.5, 0.0918]], "relaxed_in": "r²SCAN+U (U = 2.3 eV on Co)", "starting_structure": "a guess, made by putting other elements into another crystal's structure, with its cell estimated from like compounds, by learned potentials and a fit to DFT's volumes"}, "values": {"refractive_index_at_long_wavelengths": 1.63, "electronic_permittivity": 2.66, "refractive_index_at_589_nm": 1.64, "birefringence_at_long_wavelengths": 0.003, "birefringence_at_589_nm": 0.003, "abbe_number": 70, "onset_of_direct_absorption_at_1_per_μm_eV": 6.1, "onset_above_band_gap_eV": 0.95, "onset_of_direct_absorption_at_10_per_μm_eV": 7.01, "direct_absorption_at_589_nm_per_μm": 0, "efficiency_of_an_ideal_solar_cell_0.5_μm_thick_by_direct_absorption_percent": 0.0}, "ground_state": {"method": "r²SCAN+U", "program": "dft", "energy_above_hull_meV_per_atom": 33, "magnetic_order": "antiferromagnetic"}, "notes_on_the_results": {"notes": ["Every transition is moved up by 1.21 eV, which makes the least direct gap 5.14 eV, as in HSE06. That is also its band gap.", "The transition across r²SCAN+U's least direct gap is forbidden or nearly so: its Kane energy 2|p|²/m is under 0.01 eV. The first transition at that point whose mean Kane energy is 1 eV or more lies 2.38 eV higher.", "Direct absorption that is under 1 per μm, but can still matter in a thick piece, begins at the least direct gap of 5.14 eV.", "Some polarisation reaches 1 per μm at 6.07 eV, and at 6.28 eV all of them do, a spread of 0.21 eV. By axis, it is first reached at 6.24 eV across c and 6.07 eV along c. In between, the strongest absorption falls back to 0.66 per μm, at 6.19 eV.", "Up to 12 eV, the mean ε₂, smoothed by 0.1 eV, has peaks of 0.97 at 7.6 eV, 1.8 at 9.7 eV and 2.0 at 11.1 eV."]}, "run_times": {"this_property": ["HSE06 single point with band energies (24 atoms, 9 k-points, bands at 2 k-points, spin-polarised): 86 s on 32 vCPUs (Intel Xeon).", "r²SCAN+U single point with independent-particle optics, 2 runs (24 atoms, 96 k-points, spin-polarised): 5.4 min (1 k-point for the optics, 67 empty bands) and 80 min (107 empty bands, k·p interpolation between the k-points) on 16 vCPUs (Intel Xeon).", "Together these used 23 vCPU-hours."]}}